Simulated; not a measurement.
{"formula": "Sb2Te3", "space_group": "R-3m", "property": "point defect", "of": {"defect": "interstitial Sb"}, "method": {"name": "r²SCAN+rVV10 supercell at one k-point, searched from several starting structures in PBEsol, corrected for its size, and set against HSE06's band edges, with the energies of the states that are stable or nearly so from a larger supercell of 95 atoms", "program": "VASP 6.6.1, with our DFT code for the band edges and the permittivity, and pydefect 0.10.1 for the correction", "known_error": "This sort of defect wasn't checked systematically, but donors' levels deeper than 0.1 eV were 0.4 eV from measured ones on average, and anion vacancies' 0.6 eV; formation energies were 0.5 eV off for Schottky and Frenkel pairs, nearly all in halides, and a like calculation of neutral oxygen vacancies was 0.8 eV off; those tests had no larger supercell."}, "notes": ["Only its likeliest places were calculated, so a lower one may have been missed. Only the nearest neighbours are listed, so longer bonds may be left out.", "The remaining notes are on the crystal's structure and ground state.", "The ground state's two gaps alone don't show whether spin–orbit coupling has inverted the bands.", "Without spin–orbit coupling, a narrow gap in r²SCAN+rVV10 of a compound of Sb, Te, Hg or Tl can be too wide as well as too narrow.", "With spin–orbit coupling a gap in r²SCAN+rVV10 is usually too narrow, unless the bands are inverted, so it needn't be nearer the real one than the gap without."], "caution": "Some of these results are doubtful; see the notes after them.", "structure": {"cell": {"a": 4.284, "c": 30.999}, "sites": [["Sb", "6c", 0, 0, 0.3971], ["Te", "3a", 0, 0, 0], ["Te", "6c", 0, 0, 0.2148]], "relaxed_in": "r²SCAN+rVV10", "starting_structure": "a measured one from the Crystallography Open Database"}, "values": {"host_band_gap_eV": 0.43, "stable_charges": [3, -1], "transition_levels": [{"charges": "+3/-1", "above_valence_band_eV": 0.21, "below_conduction_band_eV": 0.22}], "formation_energy_with_fermi_level_at_valence_band_top_eV": {"+3": 1.29, "+1": 2.05, "0": 2.1, "-1": 2.15}, "formation_energy_with_fermi_level_in_mid_gap_eV": 1.93, "growth_for_these_energies": {"favours_the_defect": "most", "chemical_potentials_from_elements_at_0_K_eV": {"Sb": 0.0}, "in_equilibrium_with": ["elemental Sb"]}, "opposite_growth": {"chemical_potentials_from_elements_at_0_K_eV": {"Sb": -0.33}, "in_equilibrium_with": ["elemental Te"], "adds_to_formation_energy_eV": 0.33}}, "ground_state": {"method": "r²SCAN+rVV10", "program": "our DFT code", "energy_above_hull_meV_per_atom": 0, "magnetic_order": "none"}, "notes_on_the_results": {"notes": ["Charges from +3 to −1 were calculated, in a supercell of 50 atoms whose images lie 11.3 Å apart. There, at one mean-value k-point, away from Γ, VASP relaxed 27 defect structures with PBEsol, and then, with r²SCAN+rVV10, the best at each charge that the defect held. A relaxation stops, often at its first step in the second functional, once it is predicted to gain under 4 meV more in the first or 8 meV in the second, and that gain is counted. One that runs out of steps may have up to 50 meV left. The size correction (after Kumagai and Oba) uses a static permittivity of 26 to over 200 by axis, from our DFT code's perturbation theory with r²SCAN. That functional gives this crystal a direct gap of only 0.31 eV, so the permittivity is a rough one, from a coarse k-mesh that avoids the points of high symmetry.", "Aligned by the mean electrostatic potential, HSE06's valence-band top lies 0.12 eV below r²SCAN+rVV10's, and its conduction-band bottom 0.04 eV above r²SCAN+rVV10's, whose gap is 0.28 eV with the supercell's settings. These values leave out spin–orbit coupling, which narrows the ground state's gap by 0.20 eV. Unless it is said below, a deep level stays put while those edges move, so its depth changes by that edge's shift.", "With r²SCAN+rVV10, VASP also relaxed the states that are stable or nearly so in a larger supercell, of 95 atoms whose images lie 14.9 Å apart, and corrected them likewise. That changed their energies by +0.28 eV at +3, +0.16 eV at +2, −0.02 eV at +1, −0.11 eV at 0 and −0.14 eV at −1. The results include those changes, while the structures and any other state's energy are the first cell's. Counting from the valence-band top, the first cell alone gave (+3/−1) at 0.32 eV. A still larger cell might move (+3/−1) and the formation energy by up to as much again, either way.", "The level (+3/−1) takes more than one electron at once (negative U), and there the charge +2 lies 0.21 eV higher by a hydrogen-like estimate, +1 lies 0.33 eV higher and 0 lies 0.17 eV higher.", "At a charge of +3, it has 6 Te at 2.98 to 3.01 Å and 2 Sb at 3.54 Å. At a charge of −1, it has 3 Te at 2.69 to 3.27 Å and 2 Sb at 2.90 Å, and one Te atom has moved 1.4 Å away from it.", "That near the valence-band top, and at so high a charge, (+3/−1) may not lie in the gap at all, given the error of the correction for the cell's size.", "The remaining notes are on the crystal's structure and ground state.", "Learned potentials relaxed some other structures of this formula and put them higher, and DFT didn't calculate them, so one may still be lower."]}, "run_times": {"this_property": ["Our DFT code, r²SCAN single point, 2 runs (5 atoms): 3 s (64 k-points) and 5 s (338 k-points) on 4 vCPUs (AMD EPYC 9R45).", "Our DFT code, r²SCAN single point with band energies (5 atoms, 169 k-points, bands at 88 k-points): 3 s on 16 vCPUs (Intel Xeon).", "Our DFT code, r²SCAN single point with band energies, 4 runs (5 atoms): from 3 s (121 k-points, bands at 4 k-points) to 5 s (169 k-points, bands at 23 k-points) on 4 vCPUs, summing to 16 s.", "Our DFT code, HSE06 single point with band energies (5 atoms, 100 k-points, bands at 8 k-points): 64 s on 16 vCPUs (AMD EPYC).", "Our DFT code, r²SCAN DFPT permittivity and Born charges with their ground state (5 atoms, 50 k-points): 73 s on 4 vCPUs (AMD EPYC).", "Our DFT code, r²SCAN DFPT Γ-point phonons with their ground state (5 atoms, 50 k-points): 2.5 min on 4 vCPUs (AMD EPYC).", "pydefect, finite-size charge corrections, 32 runs: 2 to 5 s each on 4 vCPUs, summing to 90 s.", "Its runs, timed or not, include those on the perfect crystal, and any on an element, but not those behind its hull of competing phases."]}}